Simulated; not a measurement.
{"formula": "Cr2IrPt", "space_group": "Pmm2", "property": "magnetocrystalline anisotropy and orbital moments", "method": {"name": "r²SCAN with spin–orbit coupling, in the projected form, by second variation, summed by tetrahedra", "program": "dft", "known_error": "On 20 ferromagnetic metals in our tests, given their measured structures and orders, it had the measured easy direction for 16 and the anisotropy constant within a factor of two for 10, but another order can reverse its sign. r²SCAN has no unique form for spins that can tilt. On 60 random magnets with small cells, in the DFT code but with smearing, older PAW data and coarser k-meshes, the spin–orbit part in its multicollinear form, which we trust less, differed from the projected form's by a median of 21%, and had the other sign for 6. In the projected form, second variation came within 10% of self-consistent runs for 56 of the 58 of those that had both."}, "notes": ["With so heavy an element, second variation can be a third off a self-consistent result.", "The anisotropy is for 0 K, and includes the dipolar energy. We haven't tested the orbital moments against measurements.", "The remaining notes are on the crystal's structure and ground state.", "r²SCAN puts the magnetic metals Cr, Fe and Co too low in energy beside many of their compounds, so one that has been made can seem unstable, most of all where that element is among its competing phases.", "r²SCAN can give a metal moments that are too large, or that the real one lacks, and can choose the wrong order.", "r²SCAN's large moments on Cr made several metals' volumes over 5% too large in our tests."], "structure": {"cell": {"a": 2.73, "b": 4.369, "c": 4.685}, "sites": [["Cr", "1a", 0, 0, 0], ["Cr", "1b", 0, 0.5, 0.3512], ["Ir", "1c", 0.5, 0, 0.4984], ["Pt", "1d", 0.5, 0.5, 0.8513]], "relaxed_in": "r²SCAN", "starting_structure": "a calculated one from the Alexandria database"}, "values": {"anisotropy_constant_MJ_per_m3": 10.4, "anisotropy_energy_meV_per_magnetic_atom": 1.8, "easy_axis": "a", "hard_axis": "c", "direction_is_clear_of_the_k_point_error": true, "orbital_moments_μB": {"spins along a": {"Cr1": 0.053, "Cr2": 0.054}, "spins along b": {"Cr1": 0.048, "Cr2": 0.045}}}, "ground_state": {"method": "r²SCAN", "program": "dft", "energy_above_hull_meV_per_atom": 63, "magnetic_order": "antiferromagnetic"}, "notes_on_the_results": {"notes": ["In the calculated order, spins are opposed in all of the Cr1–Cr1 pairs at 2.73 Å and in all of the Cr2–Cr2 pairs at 2.73 Å. An element's sites are numbered as they come in the structure. The real crystal's pattern can be another.", "Spin–orbit coupling is added to the collinear state by second variation. In r²SCAN the spin moments within atomic spheres are Cr1 ±2.81, Cr2 ±2.75 μB.", "The easiest direction is a. Spins along b cost 1.82 meV per magnetic atom more, and along c, the hardest, 3.23. The barrier between the first two is K = 10.43 MJ/m³, to within about 0.36 from the k-points and how they are summed.", "In meV per magnetic atom, the energy along b less that along a is made of +1.84 from spin–orbit coupling in second variation with smearing, +0.01 from removing the smearing and −0.03 from the dipolar fields between the atoms (without a sample's shape). Half the change in each element's spin–orbit energy is Cr +0.00, Ir +1.71, Pt −0.08. That splits what two elements cause together equally between them, and would add up to the first part if second order were exact.", "Orbital moments are means over a site's atoms, projected on orthogonalised (Löwdin) atomic orbitals, in second variation, and positive where parallel to the atom's spin.", "The dipolar part is summed over the spin density of the run without spin–orbit coupling. It leaves out each atom's field on itself, taking an atom to be all the points that lie nearest to it.", "In its projected form, r²SCAN sees the spin density only along the direction that is being tested, so a tilt of the spins away from that direction has no exchange field.", "The finest k-mesh has 3,528 points. The directions' energies are summed on it by tetrahedra, which have no smearing but converge more slowly with the k-mesh. The density, the spin and orbital moments and the elements' shares have a Gaussian smearing of 0.1 eV. The PAW data and the cutoff, of 627 eV, are the defaults of the DFT code."]}, "run_times": {"this_property": ["r²SCAN single point (8 atoms, 441 k-points, spin-polarised): 52 s on 4 vCPUs (Intel Xeon).", "NumPy and SciPy, dipolar sum over the spin density: 5 s on 4 vCPUs (Intel Xeon).", "r²SCAN single point with force-theorem magnetic anisotropy, continued from the converged state (8 atoms, 441 k-points, 3,528-point k-mesh for the non-self-consistent bands, spin-polarised): 9.3 min on 4 vCPUs (Intel Xeon).", "Together these used 41 vCPU-minutes."]}}